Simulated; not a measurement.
{"formula": "HfFe6Ga6", "space_group": "Immm", "property": "Bader charges", "method": {"name": "r²SCAN, with Bader's analysis of the density", "program": "our DFT code", "known_error": "In our tests on over 100 crystals, our DFT code's and VASP's mean charges of an element differed by 0.01 e in the median, and by about 0.3 e at most, in perchlorates, where our DFT code's match a calculation with all the electrons."}, "notes": ["Sites are numbered by element in the order of the structure's list, and are given only where an element's atoms differ by 0.05 e or more.", "A Bader charge is not an oxidation state: in a salt it's usually smaller, and in an alloy it also counts how the atoms share the space.", "Our own script averages the atoms' charges, and gives any maximum of the density on a bond between two like atoms of a non-metal or metalloid to those atoms.", "Electrons between the atoms, as in an electride, count as an atom's unless the density has a maximum there.", "The values leave out spin–orbit coupling.", "The remaining notes are on the crystal's structure and ground state.", "r²SCAN can give a metal moments that are too large, or that the real one lacks, and can choose the wrong order."], "structure": {"cell": {"a": 4.982, "b": 8.441, "c": 8.554}, "sites": [["Hf", "2a", 0, 0, 0], ["Fe", "4h", 0, 0.2584, 0.5], ["Fe", "8k", 0.25, 0.25, 0.25], ["Ga", "4g", 0, 0.3312, 0], ["Ga", "4i", 0, 0, 0.3424], ["Ga", "4j", 0.5, 0, 0.1792]], "relaxed_in": "r²SCAN", "starting_structure": "a calculated one from the Materials Project"}, "values": {"mean_charges_e": {"Hf": 1.56, "Fe": -0.07, "Ga": -0.2}, "charges_of_unlike_sites_e": {"Ga1": -0.19, "Ga2": -0.1, "Ga3": -0.3}, "mean_basin_volumes_Å3": {"Hf": 14.6, "Fe": 12.3, "Ga": 15.2}}, "ground_state": {"method": "r²SCAN", "program": "our DFT code", "energy_above_hull_meV_per_atom": 0, "magnetic_order": "ferromagnetic"}, "run_times": {"this_property": ["Our DFT code, r²SCAN single point with Bader charges (13 atoms, 576 k-points, spin-polarised): 60 s on 16 vCPUs (AMD EPYC)."]}}